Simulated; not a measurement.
{"material": "K₀.₅Ag₀.₅TaO₃/SrSnO₃ on AgTaO₃(001)", "family": "junctions of perovskite oxides", "design": {"substrate": "AgTaO3", "face": "001", "first": "K0.5Ag0.5TaO3", "second": "SrSnO3"}, "junction": "K₀.₅Ag₀.₅TaO₃/SrSnO₃ on AgTaO₃(001)", "structure": "perovskite", "substrate": "AgTaO₃", "face": "(001)", "method": {"program": "dft", "version": "0.2.0 for most permittivities and relaxations of superlattices", "settings": "PAW at 520 eV. Each layer is relaxed in r²SCAN as a strained bulk crystal. Its band edges are those of a dielectric-dependent hybrid, which is PBE0 with its share of exact exchange set once to the inverse of the layer's electronic permittivity in r²SCAN. r²SCAN adds the shifts from a finer k-mesh and from spin–orbit coupling. The potentials at the atoms of an r²SCAN superlattice line up the two layers, whose middles are held while the interfaces relax, and the barriers are the mean of its two interfaces'."}, "check_against_measurements": {"summary": "The barrier for holes was compared with five measured junctions (Schafranek et al., 2011; Treske et al., 2015; Baniecki et al., 2017; Kim et al., 2019; Hoffmann et al., 2026), which are too few for a verdict. Two of the five are photoemission values that their authors think 0.3 and 0.4 eV too small, and two more junctions were left out since laboratories disagree. Its mean error was 0.58 eV in a value, more than the measured values' mean size of 0.34 eV, and 0.43 eV in a change between two junctions, which beats predicting no change (0.73 eV) only through one of the five. Two barriers calculated as 1.1 eV were measured as 0.16 and 0.30 eV, and one calculated as −0.54 eV as 0.15 eV. HSE06, which hadn't been chosen beforehand, did better on the same five, with 0.37 eV in a value and 0.16 eV in a change. The barrier for electrons did worse than predicting no change, with a mean error of 1.2 eV on six junctions, whose values were derived from valence offsets and gaps, or from tunnelling fits that their authors call underestimates (Kim et al., 2017 and 2019; Cho et al., 2021). Alloys and the gaps are unchecked.", "properties": {"barrier for holes": {"bar": "missed, with too few cases, an error in a change of 0.43 eV, against a bar of 0.35 and 0.73 for predicting no change, and an error in a value of 0.58 eV, against a bar of 0.17", "least_change_taken_as_resolved": "0.75 eV"}}, "failed": {"barrier for electrons": "an error in a change of 0.83 eV, against a bar of 0.13 and 0.27 for predicting no change"}}, "warnings": "An alloy is one small ordered cell, the interfaces are undoped, and the atoms don't vibrate. Whether a layer could be grown, or would relax its strain, separate or take another structure, is untested. Each bulk layer keeps a centre of inversion, so a ferroelectric is calculated unpolarised. The superlattice's free planes can polarise. In five junctions with a titanate, barring their moves in the plane changed the r²SCAN line-up by up to 0.05 eV. Relaxed in the DFT code's r²SCAN, eleven alloys' lattice constants lay from 0.1% below to 0.8% above the interpolated ones, so an alloy's strains can be out by that much. Two B cations in equal amounts are in rock-salt order, whose gap may be far from a random alloy's. The layers share an AO plane at one interface and a BO₂ plane at the other, and the barriers are the mean of the two. Those planes leave no charge even where the cations' valences differ, so any electron gas is left out.", "definitions": "The barrier for electrons is the second layer's conduction edge less the first's, and that for holes is the first's valence edge less the second's. Of the four methods, the last is the result, and the only one that the check against measurements speaks of. The substrate only sets the lattice in the plane. Strain is positive under tension, against a lattice that in an alloy is interpolated linearly between calculated ones.", "barriers_from_the_first_layer_into_the_second_eV": {"r²SCAN": {"electrons": 0.06, "holes": 0.371}, "HSE06": {"electrons": -0.07, "holes": 0.398}, "dielectric-dependent hybrid": {"electrons": 0.091, "holes": 0.813}, "that hybrid with spin–orbit coupling": {"electrons": 0.23, "holes": 0.852}}, "calculated_alignment": "straddling (type I)", "layers": [{"material": "K₀.₅Ag₀.₅TaO₃", "is_an_ordered_model_of_an_alloy": true, "strains_along_the_cell_vectors_in_the_plane_percent": [-0.79, -0.79], "principal_strains_in_the_plane_percent": [-0.79, -0.79], "strain_along_the_growth_percent": 0.7, "mean_bonds_A": {"Ta–O": 1.98}, "mean_B_O_B_angles_degrees": {"in the plane": 170.7, "across the plane": 171.9}, "electronic_permittivity_r2scan": 5.33, "share_of_exact_exchange": 0.188, "orbitals_of_the_edges_r2scan": {"valence": {"O 2p": 0.486, "Ag 4d": 0.513}, "conduction": {"Ta 5d": 1.0}}, "gap_eV": {"r²SCAN": 2.506, "HSE06": 3.555, "dielectric-dependent hybrid": 3.758, "that hybrid with spin–orbit coupling": 3.585}, "structure_before_relaxing_A": {"symbols": ["O", "O", "O", "O", "O", "O", "O", "O", "O", "O", "O", "O", "Ta", "Ta", "Ta", "Ta", "K", "Ag", "K", "Ag"], "cell": [[5.554, 0.0, 0.0], [0.0, 5.554, 0.0], [0.0, 0.0, 7.954573]], "positions": [[1.24965, 1.52735, -0.198858], [4.02665, 1.24965, 0.198858], [1.52735, 4.30435, -0.198858], [4.30435, 4.02665, 0.198858], [0.277708, 0.0, 1.988643], [2.499292, 2.777, 1.988643], [1.24965, 1.52735, 4.176145], [4.02665, 1.24965, 3.778428], [1.52735, 4.30435, 4.176145], [4.30435, 4.02665, 3.778428], [-0.277708, 0.0, 5.96593], [3.054708, 2.777, 5.96593], [0.0, 0.0, 0.0], [2.777, 2.777, 0.0], [0.0, 0.0, 3.977286], [2.777, 2.777, 3.977286], [2.777, 0.0, 1.988643], [0.0, 2.777, 1.988643], [2.777, 0.0, 5.96593], [0.0, 2.777, 5.96593]]}, "structure_after_relaxing_A": {"symbols": ["O", "O", "O", "O", "O", "O", "O", "O", "O", "O", "O", "O", "Ta", "Ta", "Ta", "Ta", "K", "Ag", "K", "Ag"], "cell": [[5.554, 0.0, 0.0], [0.0, 5.554, 0.0], [0.0, 0.0, 7.972282]], "positions": [[1.300681, 1.476326, 7.826399], [4.074582, 1.297589, 0.000877], [1.479418, 4.256411, 7.971405], [4.253319, 4.077674, 0.145883], [0.076953, 0.118911, 1.993071], [2.656606, 2.701176, 1.993071], [1.300681, 1.476326, 4.132024], [4.074582, 1.297589, 3.985264], [1.479418, 4.256411, 3.987018], [4.253319, 4.077674, 3.840258], [5.477047, -0.118911, 5.979212], [2.897394, 2.852824, 5.979212], [0.0, -0.0, 0.0], [2.777, 2.777, 0.0], [0.0, -0.0, 3.986141], [2.777, 2.777, 3.986141], [2.789578, -0.012748, 1.993071], [0.008983, 2.767911, 1.993071], [2.764422, 0.012748, 5.979212], [-0.008983, 2.786089, 5.979212]]}}, {"material": "SrSnO₃", "is_an_ordered_model_of_an_alloy": false, "strains_along_the_cell_vectors_in_the_plane_percent": [-2.95, -2.95], "principal_strains_in_the_plane_percent": [-2.95, -2.95], "strain_along_the_growth_percent": 3.19, "mean_bonds_A": {"Sn–O": 2.041}, "mean_B_O_B_angles_degrees": {"in the plane": 153.5, "across the plane": 179.9}, "electronic_permittivity_r2scan": 3.92, "share_of_exact_exchange": 0.255, "orbitals_of_the_edges_r2scan": {"valence": {"O 2p": 0.986, "Sr 4p": 0.01}, "conduction": {"O 2s": 0.257, "O 2p": 0.146, "Sn 5s": 0.508, "Sr 4s": 0.007, "Sr 5s": 0.081}}, "gap_eV": {"r²SCAN": 2.937, "HSE06": 3.883, "dielectric-dependent hybrid": 4.662, "that hybrid with spin–orbit coupling": 4.667}, "structure_before_relaxing_A": {"symbols": ["O", "O", "O", "O", "O", "O", "O", "O", "O", "O", "O", "O", "Sn", "Sn", "Sn", "Sn", "Sr", "Sr", "Sr", "Sr"], "cell": [[5.554, 0.0, 0.0], [0.0, 5.554, 0.0], [0.0, 0.0, 8.240886]], "positions": [[1.24965, 1.52735, -0.206011], [4.02665, 1.24965, 0.206011], [1.52735, 4.30435, -0.206011], [4.30435, 4.02665, 0.206011], [0.277716, 0.0, 2.060222], [2.499284, 2.777, 2.060222], [1.52735, 1.24965, 4.326454], [4.30435, 1.52735, 3.914433], [1.24965, 4.02665, 4.326454], [4.02665, 4.30435, 3.914433], [-0.277716, 0.0, 6.180665], [3.054716, 2.777, 6.180665], [0.0, 0.0, 0.0], [2.777, 2.777, 0.0], [0.0, 0.0, 4.120443], [2.777, 2.777, 4.120443], [2.777, 0.0, 2.060222], [0.0, 2.777, 2.060222], [2.777, 0.0, 6.180665], [0.0, 2.777, 6.180665]]}, "structure_after_relaxing_A": {"symbols": ["O", "O", "O", "O", "O", "O", "O", "O", "O", "O", "O", "O", "Sn", "Sn", "Sn", "Sn", "Sr", "Sr", "Sr", "Sr"], "cell": [[5.554, 0.0, 0.0], [0.0, 5.554, 0.0], [0.0, -0.000541, 8.352573]], "positions": [[1.061598, 1.714864, 8.351565], [3.838598, 1.061595, 0.001008], [1.715402, 4.491864, 8.351565], [4.492402, 3.838595, 0.001008], [0.00158, -0.000135, 2.088143], [2.77542, 2.776865, 2.088143], [1.715402, 1.061324, 4.177295], [4.492402, 1.715135, 4.175278], [1.061598, 3.838324, 4.177295], [3.838598, 4.492135, 4.175278], [5.55242, -0.000406, 6.26443], [2.77858, 2.776594, 6.26443], [0.0, -0.0, 0.0], [2.777, 2.777, 0.0], [0.0, -0.00027, 4.176287], [2.777, 2.77673, 4.176287], [2.776672, -0.000135, 2.088143], [0.000328, 2.776865, 2.088143], [2.777328, -0.000406, 6.26443], [-0.000328, 2.776594, 6.26443]]}}], "superlattice": {"thicknesses_A": {"K₀.₅Ag₀.₅TaO₃": 21.9, "SrSnO₃": 27.1}, "atoms_held": [1, 3, 6, 8, 11, 14, 17, 20, 23, 26, 29, 31, 34, 36, 39, 42, 45, 48, 51, 53, 56, 59, 63, 66, 70, 73, 76, 79, 82, 85, 89, 92, 95, 98, 102, 105, 108, 111, 115, 118], "structure_before_relaxing_A": {"symbols": ["O", "O", "O", "O", "O", "O", "O", "O", "O", "O", "O", "O", "O", "O", "O", "O", "O", "O", "O", "O", "O", "O", "O", "O", "O", "O", "O", "O", "O", "O", "O", "O", "O", "Ta", "Ta", "Ta", "Ta", "Ta", "Ta", "Ta", "Ta", "Ta", "Ta", "Ta", "K", "K", "K", "Ag", "Ag", "Ag", "K", "K", "Ag", "Ag", "Ag", "O", "O", "O", "O", "O", "O", "O", "O", "O", "O", "O", "O", "O", "O", "O", "O", "O", "O", "O", "O", "O", "O", "O", "O", "O", "O", "O", "O", "O", "O", "O", "O", "O", "O", "O", "O", "O", "O", "O", "Sn", "Sn", "Sn", "Sn", "Sn", "Sn", "Sn", "Sn", "Sn", "Sn", "Sn", "Sn", "Sn", "Sr", "Sr", "Sr", "Sr", "Sr", "Sr", "Sr", "Sr", "Sr", "Sr", "Sr", "Sr", "Sr"], "cell": [[5.554, 0.0, 0.0], [0.0, 5.554, 0.0], [0.0, -0.001758, 49.069638]], "positions": [[1.300681, 1.474568, 48.923755], [1.300681, 1.476326, 7.826399], [1.300681, 1.476326, 15.798681], [4.074582, 1.297589, 7.973159], [4.074582, 1.297589, 15.945441], [1.479418, 4.254653, 49.068761], [1.479418, 4.256411, 7.971405], [1.479418, 4.256411, 15.943687], [4.253319, 4.077674, 8.118165], [4.253319, 4.077674, 16.090447], [0.076953, 0.118911, 1.993071], [0.076953, 0.118911, 9.965353], [0.076953, 0.118911, 17.937635], [2.656606, 2.701176, 1.993071], [2.656606, 2.701176, 9.965353], [2.656606, 2.701176, 17.937635], [1.300681, 1.476326, 4.132024], [1.300681, 1.476326, 12.104306], [1.300681, 1.476326, 20.076588], [4.074582, 1.297589, 3.985264], [4.074582, 1.297589, 11.957546], [4.074582, 1.297589, 19.929828], [1.479418, 4.256411, 3.987018], [1.479418, 4.256411, 11.9593], [1.479418, 4.256411, 19.931582], [4.253319, 4.077674, 3.840258], [4.253319, 4.077674, 11.81254], [4.253319, 4.077674, 19.784822], [5.477047, 5.435089, 5.979212], [5.477047, 5.435089, 13.951494], [2.897394, 2.852824, 5.979212], [2.897394, 2.852824, 13.951494], [2.897394, 2.852824, 21.923776], [0.0, 0.0, -0.0], [0.0, 0.0, 7.972282], [0.0, 0.0, 15.944564], [2.777, 2.777, 7.972282], [2.777, 2.777, 15.944564], [0.0, 0.0, 3.986141], [0.0, 0.0, 11.958423], [0.0, 0.0, 19.930705], [2.777, 2.777, 3.986141], [2.777, 2.777, 11.958423], [2.777, 2.777, 19.930705], [2.789578, 5.541252, 1.993071], [2.789578, 5.541252, 9.965353], [2.789578, 5.541252, 17.937635], [0.008983, 2.767911, 1.993071], [0.008983, 2.767911, 9.965353], [0.008983, 2.767911, 17.937635], [2.764422, 0.012748, 5.979212], [2.764422, 0.012748, 13.951494], [5.545017, 2.786089, 5.979212], [5.545017, 2.786089, 13.951494], [5.545017, 2.786089, 21.923776], [1.061598, 1.71527, 24.010911], [1.061598, 1.714729, 32.363484], [1.061598, 1.714188, 40.716057], [3.838598, 1.06146, 24.012927], [3.838598, 1.060919, 32.3655], [3.838598, 1.060378, 40.718073], [3.838598, 1.061595, 0.001008], [1.715402, 4.49227, 24.010911], [1.715402, 4.491729, 32.363484], [1.715402, 4.491188, 40.716057], [4.492402, 3.83846, 24.012927], [4.492402, 3.837919, 32.3655], [4.492402, 3.837378, 40.718073], [4.492402, 3.838595, 0.001008], [0.00158, -0.00027, 26.100062], [0.00158, -0.000811, 34.452635], [0.00158, -0.001352, 42.805208], [2.77542, 2.77673, 26.100062], [2.77542, 2.776189, 34.452635], [2.77542, 2.775648, 42.805208], [1.715402, 1.061189, 28.189214], [1.715402, 1.060648, 36.541787], [1.715402, 1.060107, 44.89436], [4.492402, 1.715, 28.187197], [4.492402, 1.714459, 36.53977], [4.492402, 1.713918, 44.892343], [1.061598, 3.838189, 28.189214], [1.061598, 3.837648, 36.541787], [1.061598, 3.837107, 44.89436], [3.838598, 4.492, 28.187197], [3.838598, 4.491459, 36.53977], [3.838598, 4.490918, 44.892343], [5.55242, -0.0, 21.923776], [5.55242, -0.000541, 30.276349], [5.55242, -0.001082, 38.628922], [5.55242, -0.001623, 46.981495], [2.77858, 2.776459, 30.276349], [2.77858, 2.775918, 38.628922], [2.77858, 2.775377, 46.981495], [0.0, -0.000135, 24.011919], [0.0, -0.000676, 32.364492], [0.0, -0.001217, 40.717065], [2.777, 2.776865, 24.011919], [2.777, 2.776324, 32.364492], [2.777, 2.775783, 40.717065], [2.777, 2.777, -0.0], [0.0, -0.000405, 28.188206], [0.0, -0.000946, 36.540779], [0.0, -0.001487, 44.893352], [2.777, 2.776595, 28.188206], [2.777, 2.776054, 36.540779], [2.777, 2.775513, 44.893352], [2.776672, -0.00027, 26.100062], [2.776672, -0.000811, 34.452635], [2.776672, -0.001352, 42.805208], [0.000328, 2.77673, 26.100062], [0.000328, 2.776189, 34.452635], [0.000328, 2.775648, 42.805208], [2.777328, -0.0, 21.923776], [2.777328, -0.000541, 30.276349], [2.777328, -0.001082, 38.628922], [2.777328, -0.001623, 46.981495], [5.553672, 2.776459, 30.276349], [5.553672, 2.775918, 38.628922], [5.553672, 2.775377, 46.981495]]}, "structure_after_relaxing_A": {"symbols": ["O", "O", "O", "O", "O", "O", "O", "O", "O", "O", "O", "O", "O", "O", "O", "O", "O", "O", "O", "O", "O", "O", "O", "O", "O", "O", "O", "O", "O", "O", "O", "O", "O", "Ta", "Ta", "Ta", "Ta", "Ta", "Ta", "Ta", "Ta", "Ta", "Ta", "Ta", "K", "K", "K", "Ag", "Ag", "Ag", "K", "K", "Ag", "Ag", "Ag", "O", "O", "O", "O", "O", "O", "O", "O", "O", "O", "O", "O", "O", "O", "O", "O", "O", "O", "O", "O", "O", "O", "O", "O", "O", "O", "O", "O", "O", "O", "O", "O", "O", "O", "O", "O", "O", "O", "O", "Sn", "Sn", "Sn", "Sn", "Sn", "Sn", "Sn", "Sn", "Sn", "Sn", "Sn", "Sn", "Sn", "Sr", "Sr", "Sr", "Sr", "Sr", "Sr", "Sr", "Sr", "Sr", "Sr", "Sr", "Sr", "Sr"], "cell": [[5.554, 0.0, 0.0], [0.0, 5.554, 0.0], [0.0, -0.001758, 49.069638]], "positions": [[1.209685, 1.516699, 48.815713], [1.300681, 1.476326, 7.826399], [1.299572, 1.477342, 15.777905], [4.074582, 1.297589, 7.973159], [4.073517, 1.307285, 15.949371], [1.58735, 4.373075, 48.909363], [1.479418, 4.256411, 7.971405], [1.469654, 4.25739, 15.948426], [4.253319, 4.077674, 8.118165], [4.241355, 4.089614, 16.10627], [0.086126, 0.122764, 1.966128], [0.076953, 0.118911, 9.965353], [0.089418, 0.167805, 17.942663], [2.632383, 2.691881, 2.022193], [2.656606, 2.701176, 9.965353], [2.609393, 2.688839, 17.942979], [1.293417, 1.478773, 4.145789], [1.300681, 1.476326, 12.104306], [1.290668, 1.487549, 20.157385], [4.077835, 1.288876, 3.97879], [4.074582, 1.297589, 11.957546], [3.992444, 1.200533, 19.977467], [1.487756, 4.269333, 3.989927], [1.479418, 4.256411, 11.9593], [1.578218, 4.340821, 19.977191], [4.264952, 4.075898, 3.838408], [4.253319, 4.077674, 11.81254], [4.33925, 3.992723, 19.680078], [5.475326, 5.432343, 5.9793], [5.477047, 5.435089, 13.951494], [2.900434, 2.850854, 5.980917], [2.897394, 2.852824, 13.951494], [2.977823, 2.934769, 21.890653], [0.023368, -0.013011, 0.008066], [0.0, 0.0, 7.972282], [0.001658, 0.001545, 15.945558], [2.777, 2.777, 7.972282], [2.775049, 2.774975, 15.945309], [0.009191, -0.005297, 4.002361], [0.0, 0.0, 11.958423], [-0.027377, 0.003684, 19.941372], [2.782803, 2.770185, 3.967443], [2.777, 2.777, 11.958423], [2.770579, 2.803199, 19.941679], [2.812017, 5.518687, 1.978322], [2.789578, 5.541252, 9.965353], [2.788355, 5.542746, 17.919415], [0.027952, 2.758806, 1.992242], [0.008983, 2.767911, 9.965353], [0.02014, 2.75265, 17.92111], [2.767066, 0.011905, 5.979493], [2.764422, 0.012748, 13.951494], [5.541595, 2.782293, 5.978052], [5.545017, 2.786089, 13.951494], [5.496033, 2.833644, 22.047612], [1.099969, 1.676849, 23.719614], [1.061598, 1.714729, 32.363484], [1.057537, 1.71813, 40.698674], [3.835785, 1.093745, 24.026809], [3.838598, 1.060919, 32.3655], [3.839224, 1.06087, 40.720554], [4.008008, 1.135525, -0.156196], [1.683187, 4.495155, 24.026567], [1.715402, 4.491729, 32.363484], [1.715222, 4.490403, 40.717102], [4.393953, 3.93671, 24.302672], [4.492402, 3.837919, 32.3655], [4.487075, 3.842162, 40.7435], [4.44653, 3.932215, 0.063645], [0.122287, 0.150014, 26.090422], [0.00158, -0.000811, 34.452635], [0.047799, 0.02898, 42.80742], [2.626457, 2.654639, 26.090552], [2.77542, 2.776189, 34.452635], [2.742036, 2.730576, 42.808966], [1.727896, 1.048772, 28.292707], [1.715402, 1.060648, 36.541787], [1.700574, 1.070831, 44.979088], [4.49008, 1.707594, 28.183948], [4.492402, 1.714459, 36.53977], [4.493515, 1.704418, 44.897692], [1.069206, 3.840747, 28.184858], [1.061598, 3.837648, 36.541787], [1.066669, 3.837027, 44.903591], [3.86899, 4.461742, 28.080514], [3.838598, 4.491459, 36.53977], [3.838099, 4.492697, 44.809726], [5.398637, -0.201092, 21.890587], [5.509332, -0.03167, 30.273046], [5.55242, -0.001082, 38.628922], [5.474566, -0.105145, 46.999511], [2.809205, 2.820053, 30.273037], [2.77858, 2.775918, 38.628922], [2.887682, 2.854985, 46.969328], [-0.024333, 0.007045, 24.002745], [0.0, -0.000676, 32.364492], [0.001432, 0.001363, 40.7175], [2.769717, 2.801254, 24.002895], [2.777, 2.776324, 32.364492], [2.773982, 2.774271, 40.717108], [2.793045, 2.755923, -0.011146], [0.014135, 0.003841, 28.178523], [0.0, -0.000946, 36.540779], [-0.00306, -0.010007, 44.896044], [2.77293, 2.762501, 28.178519], [2.777, 2.776054, 36.540779], [2.784248, 2.777095, 44.895534], [2.781297, -0.004396, 26.089437], [2.776672, -0.000811, 34.452635], [2.760842, 0.013956, 42.80052], [0.017633, 2.759439, 26.110239], [0.000328, 2.776189, 34.452635], [0.000277, 2.77501, 42.808673], [2.695671, 0.080954, 22.012275], [2.807098, -0.03035, 30.276107], [2.777328, -0.001082, 38.628922], [2.790133, -0.014878, 46.96632], [5.558682, 2.771883, 30.269849], [5.553672, 2.775918, 38.628922], [5.553928, 2.775182, 46.985011]]}}, "run_times": ["r²SCAN relaxation of a strained layer in the DFT code, 4 runs (20 atoms): 42 to 67 s each on 16 vCPUs (AMD EPYC, Intel Xeon).", "r²SCAN bands and permittivity of a strained layer in the DFT code, 2 runs (20 atoms): 112 to 136 s each on 16 vCPUs (Intel Xeon).", "r²SCAN, HSE06, dielectric-dependent hybrid and spin–orbit levels of a strained layer in the DFT code, 2 runs (20 atoms): 175 to 200 s each on 16 vCPUs (Intel Xeon).", "r²SCAN relaxation of the superlattice (120 atoms): 351 s on 16 vCPUs (Intel Xeon)."]}